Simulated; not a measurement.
{"formula": "SrGa2Ge2O8", "space_group": "P2_1/c", "property": "Bader charges", "method": {"name": "r²SCAN, with Bader's analysis of the density", "program": "our DFT code", "known_error": "In our tests on over 100 crystals, our DFT code's and VASP's mean charges of an element differed by 0.01 e in the median, and by about 0.3 e at most, in perchlorates, where our DFT code's match a calculation with all the electrons."}, "notes": ["A Bader charge is not an oxidation state: in a salt it's usually smaller, and in an alloy it also counts how the atoms share the space.", "Our own script averages the atoms' charges, and gives any maximum of the density on a bond between two like atoms of a non-metal or metalloid to those atoms.", "The remaining notes are on the crystal's structure and ground state.", "The gap in r²SCAN is typically 20 to 30% too narrow, by our tests."], "structure": {"cell": {"a": 8.592, "b": 9.694, "c": 9.214, "beta": 90.51}, "sites": [["Sr", "4e", 0.2499, 0.0869, 0.1152], ["Ga", "4e", 0.069, 0.6934, 0.0532], ["Ga", "4e", 0.4329, 0.0762, 0.7348], ["Ge", "4e", 0.0618, 0.0799, 0.7428], ["Ge", "4e", 0.4411, 0.6986, 0.0575], ["O", "4e", 0.0166, 0.0789, 0.3089], ["O", "4e", 0.0666, 0.6271, 0.6183], ["O", "4e", 0.0697, 0.1976, 0.6001], ["O", "4e", 0.2448, 0.075, 0.8292], ["O", "4e", 0.2614, 0.6348, 0.0022], ["O", "4e", 0.4243, 0.1981, 0.5843], ["O", "4e", 0.433, 0.6296, 0.6174], ["O", "4e", 0.4809, 0.0917, 0.3055]], "relaxed_in": "r²SCAN", "starting_structure": "a measured one from the Crystallography Open Database"}, "values": {"mean_charges_e": {"Sr": 1.72, "Ga": 1.97, "Ge": 2.48, "O": -1.33}, "mean_basin_volumes_Å3": {"Sr": 18.0, "Ga": 8.9, "Ge": 8.0, "O": 17.2}}, "ground_state": {"method": "r²SCAN", "program": "our DFT code", "energy_above_hull_meV_per_atom": 0, "magnetic_order": "none"}, "run_times": {"this_property": ["Our DFT code, r²SCAN single point with Bader charges (52 atoms, 54 k-points): 36 s on 16 vCPUs (AMD EPYC)."]}}